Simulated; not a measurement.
{"formula": "PdSbO4", "space_group": "Cmmm", "property": "magnetic ordering temperature, exchange couplings and magnons", "method": {"name": "r²SCAN linear response, with a classical Monte Carlo", "program": "The DFT code and UppASD 6.0.2"}, "notes": ["These values belong to the calculated collinear order, which may well not be the real one, and another order would have others.", "The spins are turned slightly, with all the electrons free to relax, and the energy is mapped on E = −Σ J e·e over pairs of unit vectors, so a positive J favours parallel spins.", "The Curie–Weiss temperature is much rougher than an ordering temperature, and can have the wrong sign where couplings compete.", "A coupling's neighbours are the number of such pairs that an atom of its first site has, on average.", "The values leave out spin–orbit coupling.", "The remaining notes are on the crystal's structure and ground state.", "Without a U, r²SCAN can turn an insulating oxide or halide with moments into a metal.", "r²SCAN can give a metal moments that are too large, or that the real one lacks, and can choose the wrong order."], "caution": "Some of these results are doubtful; see the notes after them.", "values": {"neel_temperature_K": 169, "mean_field_temperature_K": 268, "curie_weiss_temperature_K": 163, "model_keeps_the_order": true, "magnon_bandwidth_meV": 321, "fastest_magnon_speed_km_per_s": 42, "mean_spins_with_what_they_induce_μB": {"Pd": 0.74}, "chief_couplings": [{"pair": "Pd–Pd", "distance_Å": 3.2, "neighbours": 2, "spins": "parallel", "J_meV": 24.2}, {"pair": "Pd–Pd", "distance_Å": 4.66, "neighbours": 4, "spins": "opposed", "J_meV": 0.33}, {"pair": "Pd–Pd", "distance_Å": 5.65, "neighbours": 8, "spins": "opposed", "J_meV": -1.8}, {"pair": "Pd–Pd", "distance_Å": 6.41, "neighbours": 2, "spins": "parallel", "J_meV": 2.0}, {"pair": "Pd–Pd", "distance_Å": 6.68, "neighbours": 2, "spins": "parallel", "J_meV": 0.9}]}, "structure": {"cell": {"a": 6.501, "b": 6.677, "c": 3.205}, "sites": [["Pd", "2a", 0, 0, 0], ["Sb", "2c", 0.5, 0, 0.5], ["O", "4h", 0.1977, 0, 0.5], ["O", "4i", 0, 0.3104, 0]], "relaxed_in": "r²SCAN", "starting_structure": "a calculated one from the Open Quantum Materials Database"}, "ground_state": {"method": "r²SCAN", "program": "dft", "energy_above_hull_meV_per_atom": 34, "magnetic_order": "antiferromagnetic"}, "notes_on_the_results": {"notes": ["An oxide or a halide without a gap is often a false metal, whose couplings can be far from the real crystal's.", "In this calculation it is a metal.", "All of one atom's couplings add up to: Pd +69.2 meV. In such a sum each counts as positive where it favours this order. The model fades them out between 12 and 24 Å, and each sum is of the faded ones, though the chief couplings are given whole. In the model, parallel spins lie 13 meV per spin above this order, with the structure held.", "In the model this order is stable against every small turn, so no spiral, canting or other order lies lower.", "Moments this small change their size as they turn, which the model leaves out, so the temperatures may be wrong by a factor of two or more.", "The magnons are from linear spin-wave theory without anisotropy. The long waves' speed in the slowest direction couldn't be settled. The higher magnons would be broadened by the electrons' spin flips. The model holds these small moments at a fixed size, so its magnons may be far off.", "The response is on a k-mesh of 768 points, with a smearing of 0.1 eV.", "A metal's distant couplings converge slowly. In our test on 142 metals of up to 16 atoms, by the force theorem, a k-mesh 1.5 times as fine, with the couplings faded out by 36 Å, changed the mean-field temperature by a median 1%. It changed those stiffnesses and magnon speeds that we would give as values by a median 3%, and one in ten by over 14%, and it reversed the order's stability against small turns in 9 of the metals.", "The remaining notes are on the crystal's structure and ground state.", "The crystal lies 34 meV per atom above another structure of this formula, one from OQMD in space group I4_1md."]}, "run_times": {"this_property": ["r²SCAN single point (12 atoms, 108 k-points, spin-polarised, light settings): 12 s on 4 vCPUs (Intel Xeon).", "r²SCAN single point with exchange couplings (12 atoms, 768 k-points, spin-polarised): 4.9 min on 8 vCPUs (Intel Xeon).", "UppASD, classical Heisenberg Monte Carlo temperature scan with the model's ground state and spin waves (2 spins and 830 couplings per cell, supercells of some thousands of spins): 5.8 min on 2 vCPUs (Intel Xeon).", "Together these used 52 vCPU-minutes."]}}